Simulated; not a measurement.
{"formula": "Ca2Au3Ga4Sn", "space_group": "P-4m2", "property": "orbital make-up of the electronic states", "method": {"name": "r²SCAN, with Löwdin's projections of the states", "program": "our DFT code", "known_error": "In our tests on 61 crystals, our DFT code and VASP agreed within 0.05 eV on a centre and 1 point on a share nine times in ten, but another choice of orbitals often changes a share by 10 to 60% of itself, and typically moves a centre by 0.1 eV, or by 0.3 for an early metal's d and 0.7 for a metal's p."}, "notes": ["Our DFT code projects the states on free atoms' orbitals, made orthogonal by Löwdin's method, and our own script averages over energy, so counts and shares are approximate.", "A shell's centre is the mean energy of the middle 80% of its filled states, over all its element's atoms, and its marks are the means around their 10% and 90% points. Its count includes its share of the bonds, so a formally empty shell has one too.", "Energies are from the Fermi level, and states are counted down to −12 eV, or −17 for Ga 4s, Ga 4p, Sn 5s and Sn 5p. A shell may have gaps between its marks, so its centre is a mean and needn't be a level. Weight in a distant band can pull a mark far out, and the centre too.", "Densities of states are of both spins, and are converged to about 5%, except beside narrow peaks and in dips. Those at the Fermi level are averaged over about 0.1 eV, so beside a steep edge they take in its tail.", "The rest of the states lies in shells that aren't named, such as most elements' outer s, or in no orbital, as between the atoms. Most metals' empty p shells aren't projected on, so their neighbours' counts and shares take in part of that weight.", "The empty d shell of Ca is projected on for the shares, and not for the counts.", "The d shell of Ca is wide enough to take in part of the neighbours' states, so its weight at the Fermi level can be too high.", "These states are calculated without spin–orbit coupling, which would split Au 5d and Sn 5p."], "values": {"filled_shells": {"Au 5d": {"electrons_per_atom": 9.6, "centre_eV": -5.24, "lower_mark_eV": -6.3, "upper_mark_eV": -3.9}, "Ga 4s": {"electrons_per_atom": 1.3, "centre_eV": -6.46, "lower_mark_eV": -9.7, "upper_mark_eV": -1.7}, "Ga 4p": {"electrons_per_atom": 2.5, "centre_eV": -3.25, "lower_mark_eV": -7.5, "upper_mark_eV": -0.5}, "Sn 5s": {"electrons_per_atom": 1.3, "centre_eV": -7.85, "lower_mark_eV": -10.6, "upper_mark_eV": -2.4}, "Sn 5p": {"electrons_per_atom": 2.8, "centre_eV": -3.95, "lower_mark_eV": -8.2, "upper_mark_eV": -0.9}}, "states_at_the_fermi_level_per_eV_per_atom": 0.34, "mean_states_per_eV_per_atom_in_ranges_from_the_fermi_level": {"−1.5 to 0 eV": 0.39, "−0.3 to 0 eV": 0.37, "0 to 0.3 eV": 0.34, "0 to 1.5 eV": 0.28}, "shares_at_the_fermi_level_percent": {"Ga 4p": 48, "Ca 3d": 18, "Au 5d": 8, "Sn 5p": 7, "Ga 4s": 6, "Sn 5s": 2, "the rest": 12}, "states_at_the_fermi_level_per_eV_per_atom_of_its_element": {"Ca 3d": 0.31, "Au 5d": 0.088, "Ga 4s": 0.048, "Ga 4p": 0.41, "Sn 5s": 0.053, "Sn 5p": 0.23}}, "structure": {"cell": {"a": 4.301, "c": 11.286}, "sites": [["Ca", "2g", 0, 0.5, 0.2593], ["Au", "1a", 0, 0, 0], ["Au", "2g", 0, 0.5, 0.6307], ["Ga", "1c", 0.5, 0.5, 0.5], ["Ga", "1d", 0, 0, 0.5], ["Ga", "2g", 0, 0.5, 0.8508], ["Sn", "1b", 0.5, 0.5, 0]], "relaxed_in": "r²SCAN", "starting_structure": "a calculated one from the Alexandria database"}, "ground_state": {"method": "r²SCAN", "program": "our DFT code", "energy_above_hull_meV_per_atom": 24, "magnetic_order": "none"}, "notes_on_the_results": {"notes": ["Within 1.5 eV of the Fermi level the density of states, per eV and atom and averaged over about 0.1 eV, is highest (0.44) at −0.45 eV. Within 1.5 eV of the Fermi level it is lowest (0.20) at +1.05 eV."]}, "run_times": {"this_property": ["Our DFT code, r²SCAN single point with density of states, 2 runs (10 atoms, 256 k-points, 1,350-point k-mesh for the density of states): 28 to 32 s each on 16 vCPUs (AMD EPYC).", "Of these, the runs added for the analysis of the shells (methods run: r²SCAN) used 7.5 vCPU-minutes.", "Of these, the runs added for the analysis of the Fermi level (methods run: r²SCAN) used 8.5 vCPU-minutes.", "A calculation may also rest on runs that weren't added for it."]}}